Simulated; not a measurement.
{"formula": "Ba3Zn5In2O11", "space_group": "F-43m", "property": "surface energy and band edges", "of": {"face": "(1 1 1)", "terminations": ["3 Ba, with 6 O at 0.34 Å beneath it as cut", "6 Zn, with 8 O at 0.65 Å beneath it as cut"]}, "method": {"name": "r²SCAN on a slab", "program": "dft"}, "notes": ["The cut breaks 11.7 Ba–O (2.80 to 3.22 Å) and 7.8 Zn–O (1.93 to 2.01 Å) bonds per nm², for the two new faces together.", "The slab's two sides differ, so its energy and stress are their means, and any pair of numbers is in the order of the terminations.", "The slab is bare and stoichiometric. A learned potential (PET-OMat) chose its cut.", "The remaining notes are on the crystal's structure and ground state.", "The gap of an oxide of Zn, Cd, In or tetravalent Sn in r²SCAN is often half the real one."], "caution": "Some of these results are doubtful; see the notes after them.", "structure": {"cell": {"a": 13.357}, "sites": [["Ba", "24f", 0.2061, 0, 0], ["Zn", "16e", 0.4169, 0.4169, 0.4169], ["Zn", "24g", 0.0818, 0.25, 0.25], ["In", "16e", 0.6651, 0.6651, 0.6651], ["O", "4a", 0, 0, 0], ["O", "4b", 0.5, 0.5, 0.5], ["O", "16e", 0.1584, 0.1584, 0.1584], ["O", "16e", 0.8315, 0.8315, 0.8315], ["O", "48h", 0.1656, 0.1656, 0.5024]], "relaxed_in": "r²SCAN", "starting_structure": "a measured one from the Crystallography Open Database", "slab": {"atoms": 126, "thickness_A": 23.1, "surface_cell": {"a": 9.44, "b": 9.44, "gamma": 120.0}}}, "values": {"mean_surface_energy_J_per_m2": null, "ionisation_energy_eV": null, "electron_affinity_eV": null}, "ground_state": {"method": "r²SCAN", "program": "dft", "energy_above_hull_meV_per_atom": 0, "magnetic_order": "none"}, "notes_on_the_results": {"notes": ["As cut, the slab has an electric field inside, from a polar cut or from charge that passes between its sides, and it wasn't relaxed. Another termination of this face needn't have one. Such a field tilts a slab's levels, and makes its energy depend on its thickness. So its figures are unreliable, and none is given as a value."], "on_the_method": {"known_error": "None applies, since it gives no value."}}, "run_times": {"this_property": ["The learned potential PET-OMat, first guess at the structure, which DFT may not use (42 atoms): 16 s on 4 vCPUs (Intel Xeon).", "The learned potential PET-OMat, screening and relaxations of candidate slabs, 5 runs: from 2.6 min (at most 128 atoms, 1 face) to 7.8 min (at most 200 atoms, 4 faces) on 16 vCPUs (AMD EPYC), summing to 22 min.", "r²SCAN single point, 19 runs: from 30 s (84 atoms, 4 k-points, cell with vacuum) to 15 min (210 atoms, 30 k-points, cell with vacuum) on 16 vCPUs, summing to 75 min.", "r²SCAN single point, 4 runs (42 atoms): from 63 s to 75 s (both of those: 36 k-points) on 4 vCPUs (AMD EPYC), summing to 4.4 min.", "r²SCAN single point (210 atoms, 36 k-points, cell with vacuum): 14 min on 32 vCPUs (AMD EPYC).", "r²SCAN relaxation in a fixed cell, 4 runs (4 k-points, cell with vacuum): from 89 s (84 atoms, 8 steps) to 3.0 min (210 atoms, 7 steps) on 16 vCPUs (AMD EPYC), summing to 8.2 min.", "r²SCAN single point with band energies, 2 runs (cell with vacuum): 4.0 min (126 atoms, 9 k-points, bands at 14 k-points) and 8.3 min (210 atoms, 6 k-points, bands at 12 k-points) on 16 vCPUs (AMD EPYC).", "r²SCAN single point with band energies (42 atoms, 16 k-points, bands at 1 k-point): 19 s on 4 vCPUs (AMD EPYC).", "HSE06 single point with band energies (42 atoms, 16 k-points, bands at 1 k-point): 55 s on 16 vCPUs (AMD EPYC).", "HSE06 single point, 2 runs (cell with vacuum): 3.1 min (84 atoms, 4 k-points) and 3.2 min (126 atoms, 2 k-points) on 16 vCPUs (AMD EPYC).", "Together these used 41 vCPU-hours.", "These runs were for 7 cuts of its faces together."]}}